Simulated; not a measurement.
{"fragment": "Si", "formula": "Si", "face": "Rh(100)", "about": "Part of a network of reactions for the thermal atomic layer deposition of Rh on itself. The slab was cut from the crystal at rev-vdW-DF2's lattice (a = 3.811 Å), and is 7.6 Å thick, with its lowest 60% of atoms held. In rev-vdW-DF2 its surface energy is 14% above that of the lowest face that was tried, (111). In rev-vdW-DF2's tests of this slab with Cl, CO and an adatom, a finer k-mesh than the energies' moved an energy of adsorption by up to 0.01 eV (0.6%), a wider cell (where the site was the same) by 0.007 eV (0.4%), and more held layers by 0.02 eV (1.1%), where the percentages are of those energies' mean size.", "method": "Plane-wave PAW DFT. rev-vdW-DF2 made the structures and vibrations, from starts that learned potentials proposed, and r²SCAN+rVV10, optB88-vdW and RPBE are single points on those structures. optB88-vdW is close kin to rev-vdW-DF2, so their agreement shows little, and RPBE has no dispersion, so it binds large fragments too weakly. A star marks what is adsorbed. Each fragment is alone in its cell on a clean face, where a film that grows is crowded and rough. Energies are electronic, with no zero-point energy unless they say so. The slab is Rh80, with its lowest 48 atoms held, in a cell of 1.16 nm² by 22.5 Å, with a dipole correction. Its k-mesh is 2×2 shifted for structures and 3×3 for energies, which are extrapolated from a Gaussian smearing of 0.2 eV. Each energy had a search for lower electronic states. rev-vdW-DF2's also tested for a magnet, and the other methods have spin only where it found one. Free molecules and solids were relaxed in rev-vdW-DF2 too, in cells and meshes of their own, and each method has one cutoff for them and the slab. Atoms count as bonded within 1.22 times the sum of their covalent radii plus 0.1 Å, and hollows of different stacking aren't told apart. Wavenumbers are with the slab held still, so by the reduced mass the stretch of a bond to one of its atoms is too low, by up to about half where that atom is much the lighter.", "search": "The learned potential PET-MAD relaxed 32 starts, which were made by docking it at random sites. Another learned potential relaxed 48 more starts. DFT relaxed 1 of the proposed structures.", "known_errors": ["Against 9 binding energies of H, O and small molecules on Ru, Rh and Ir, derived from measurements, the mean absolute error was 0.33 eV (29% of the mean size) in rev-vdW-DF2, 0.49 (43%) in r²SCAN+rVV10, 0.33 (29%) in optB88-vdW and 0.29 (25%) in RPBE. In rev-vdW-DF2, all of them were too strong. RPBE's error is mostly that of NH₃ and two alkanes, which it binds too weakly or not at all. In rev-vdW-DF2, 7 differences between them of over 0.2 eV (0.61 on average) were 25% off, and 100% had the right sign. So rev-vdW-DF2 missed our pass mark (0.2 eV and 25%, with differences under 50% off and 85% right in sign). Trends between faces are barely tested. No measured case had a halogen, a precursor or a large ligand, or was on Mo or a compound.", "No measured case had B, Si, P, a bare cluster or a C–C scission, and the error in an energy of formation grows with each atom.", "A random 75 early fragments were searched again, about three times as hard and from another seed. In rev-vdW-DF2 that found a state over 0.1 eV lower (3% of a mean formation energy) in 6 of them, by at most 0.8 eV. The larger ones among them had had about 50 to 65 starts on PET-MAD, where later ones have 112."], "formation_energy_eV": {"reaction": "SiH4(g) → Si* + 2 H2(g)", "rev-vdW-DF2": -2.27, "r²SCAN+rVV10": -2.42, "optB88-vdW": -2.12, "RPBE": -1.85, "range": "0.57 eV, 26% of their mean size (0.30 eV without RPBE)", "signs": "agree"}, "in_rev-vdW-DF2": {"bonded": "Si to 4 Rh", "bonds_to_the_slab_Å": {"Si1–Rh(s)": [2.34, 2.34, 2.34, 2.34]}, "bader_charge_e": 0.76, "work_function_eV": {"clean": 5.37, "with_it": 5.32}, "d_band_centre_of_the_bonded_atoms_when_clean_eV": -1.69, "largest_move_of_a_slab_atom_Å": 0.09, "wavenumbers_cm-1": "278 278 279", "structure_Å": "Si1 0.00 0.00 1.33; Rh(s) 1.39 -1.39 0.07; Rh(s) 1.39 1.39 0.07; Rh(s) -1.39 -1.39 0.07; Rh(s) -1.39 1.39 0.07"}, "run_times": ["a search for a fragment's poses with the learned potential PET-MAD (81 atoms): 56 s on 16 vCPUs (AMD EPYC).", "relaxations with a learned potential, and not DFT (81 atoms): 5 s on one shared H100.", "rev-vdW-DF2 relaxation of a slab, 2 runs (80 to 81 atoms): 67 to 83 s each on 16 vCPUs (AMD EPYC, Intel Xeon).", "rev-vdW-DF2 single point on a slab, with a search for lower electronic states, 3 runs (80 to 81 atoms): 26 to 593 s each on 16 vCPUs (AMD EPYC).", "r²SCAN+rVV10 single point on a slab, with a search for lower electronic states, 2 runs (80 to 81 atoms): 161 to 309 s each on 16 vCPUs (AMD EPYC, Intel Xeon).", "optB88-vdW single point on a slab, with a search for lower electronic states, 2 runs (80 to 81 atoms): 98 to 193 s each on 16 vCPUs (Intel Xeon).", "RPBE single point on a slab, with a search for lower electronic states, 2 runs (80 to 81 atoms): 37 to 41 s each on 16 vCPUs (AMD EPYC, Intel Xeon).", "rev-vdW-DF2 force constants of an adsorbate by finite differences in the DFT code (81 atoms): 131 s on 16 vCPUs (AMD EPYC)."]}